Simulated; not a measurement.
{"formula": "C14H34CuN4O18S2", "space_group": "P-1", "property": "band gap", "method": {"name": "HSE06, without phonons or spin–orbit coupling", "program": "dft", "known_error": "In our tests on nine magnetic oxides of copper, HSE06's gap was always wider than the measured one, by 1.4 eV on average."}, "notes": ["HSE06's band edges were sought on its k-mesh, at points where the ground state's bands lie at or near their edges, and where its own levels pointed to a narrower gap. So a place that symmetry doesn't fix is usually taken from those bands, and is only rough.", "Excitations within a partly filled d shell can absorb light far below this gap.", "Coordinates of k are in the reciprocal axes of the conventional cell.", "The remaining notes are on the crystal's structure and ground state.", "r²SCAN binds monovalent Cu in oxides too weakly against divalent Cu and the metal, by about 0.1 eV for each Cu atom in our test against measurement. So it makes Cu₂O unstable against CuO and Cu, though the real one is stable.", "r²SCAN+rVV10 can choose the wrong magnetic order, or give one to a crystal that really has none."], "caution": "The crystal's structure or ground state is in some doubt; see the notes after the results.", "structure": {"cell": {"a": 6.647, "b": 8.076, "c": 12.057, "alpha": 84.6, "beta": 80.49, "gamma": 86.82}, "sites": [["N", "2i", 0.2599, 0.8743, 0.6757], ["N", "2i", 0.3211, 0.8048, 0.5028], ["H", "2i", -0.0129, 0.5551, 0.8341], ["H", "2i", 0.0316, 0.6952, 0.9773], ["H", "2i", 0.0692, 0.7098, 0.1034], ["H", "2i", 0.0954, 0.42, 0.5594], ["H", "2i", 0.1365, 0.2124, 0.7196], ["H", "2i", 0.1586, 0.3428, 0.3636], ["H", "2i", 0.2142, 0.5364, 0.8534], ["H", "2i", 0.2225, 0.9499, 0.1537], ["H", "2i", 0.2149, 0.1392, 0.1101], ["H", "2i", 0.252, 0.8697, 0.7619], ["H", "2i", 0.2641, 0.0514, 0.3203], ["H", "2i", 0.3636, 0.6255, 0.64], ["H", "2i", 0.3583, 0.729, 0.4364], ["H", "2i", 0.3988, 0.0481, 0.8601], ["H", "2i", 0.4131, 0.8669, 0.9162], ["H", "2i", 0.4024, 0.329, 0.9846], ["H", "2i", 0.4313, 0.3778, 0.1017], ["Cu", "1a", 0, 0, 0], ["C", "2i", 0.1423, 0.2927, 0.5431], ["C", "2i", 0.1647, 0.178, 0.6336], ["C", "2i", 0.1773, 0.2481, 0.4315], ["C", "2i", 0.2252, 0.0168, 0.6079], ["C", "2i", 0.2376, 0.087, 0.406], ["C", "2i", 0.2624, 0.972, 0.4965], ["C", "2i", 0.3183, 0.7506, 0.6106], ["O", "2i", -0.0092, 0.7597, 0.0451], ["O", "2i", 0.0949, 0.6134, 0.8579], ["O", "2i", 0.1286, 0.0416, 0.1312], ["O", "2i", 0.1729, 0.596, 0.2092], ["O", "2i", 0.3168, 0.9513, 0.8882], ["O", "2i", 0.4023, 0.8202, 0.1998], ["O", "2i", 0.3953, 0.2838, 0.0635], ["O", "2i", 0.4122, 0.5879, 0.3424], ["O", "2i", 0.4656, 0.4519, 0.8537], ["S", "2i", 0.3793, 0.6381, 0.2262]], "relaxed_in": "r²SCAN+rVV10", "starting_structure": "a measured one from the Crystallography Open Database"}, "values": {"band_gap_eV": 3.8, "gap_type": "direct", "valence_top_at": "near k = (0.17, 0, 0.5)", "conduction_bottom_at": "near k = (0.17, 0, 0.5)", "least_direct_gap_eV": 3.8, "sizes_of_the_largest_moments_within_atomic_spheres_μB": {"Cu": 0.8}}, "ground_state": {"method": "r²SCAN+rVV10", "program": "dft", "energy_above_hull_meV_per_atom": 115, "band_gap_eV": 1.55, "magnetic_order": "ferromagnetic", "kind_of_order_is_decided_in_this_method": false}, "notes_on_the_results": {"notes": ["Both edges belong to the minority spin.", "The conduction bands are as low at the zone-boundary point k = (0.5, 0, 0), to within 0.01 eV.", "The remaining notes are on the crystal's structure and ground state.", "Its volume ends 6% smaller than in the measured structure from which it began. The calculation leaves out thermal and zero-point expansion.", "The magnetic order is undecided, since the lowest states are too close to rank with confidence."]}, "run_times": {"this_property": ["HSE06 single point with band energies (73 atoms, 18 k-points, bands at 8 k-points, spin-polarised): 2.1 min on 32 vCPUs (Intel Xeon)."]}}